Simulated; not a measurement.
{"material": "amorphous SiO₂/largely crystalline HfO₂ with an oxide layer of 50% Ge and 50% Sr", "family": "dipole layers between amorphous silica and largely crystalline hafnia", "design": {"dopant": "Ge", "codopant": "Sr", "share": 50}, "added_cations_1e14_per_cm2": {"Ge": 3.63, "Sr": 3.63}, "method": "Learned potentials made this structure. NEP89 quenched the two films, and PET-MAD relaxed them, and then, with every mass set to 25 u, melted the middle of the stack at 5000 K, held it at 3200 K for 4.5 ps, cooled it to 1400 K in 9 ps and then to 100 K, and relaxed it. r²SCAN at 500 eV (PAW, Γ point, dipole correction) then relaxed it for up to 12 steps, towards 0.12 eV/Å. Atoms tagged 0 stayed where the potentials put them, and those tagged 2 moved as one body. The undoped stacks' and crystalline oxides' values were calculated beforehand in the DFT code, with the same PAW files. A threshold shift is the vacuum step of a blank, which is the same stack with a layer of HfO₂, less this stack's.", "check_against_measurements": "This method missed its check: for six elements, differences between mean shifts were 0.32 V off, where 0.25 was allowed and predicting no change gives 0.44. That supports a large change's direction, and not its size. The other quantities are unchecked. No measured shift was compared for Ge. Measured with Sr alone, in other stacks: the most negative of five caps of unknown dose (Kirsch et al., Applied Physics Letters, 2008), whose shifts were 0.25 to 0.6 V in size (Sivasubramani et al., VLSI Symposium 2007).", "limits": "There is no silicon channel, gate metal or fixed charge, and the layer was put at the interface by hand. The potentials have no explicit long-range electrostatics. PET-MAD's energies favour large dipoles more than r²SCAN's do, so it probably exaggerates differences between layers. The slab's free faces can set its gap. The melt's height is fixed by an assumed volume for each oxide, which the added thickness mostly repeats.", "note": "This is one small glass. Its step scatters from glass to glass by 0.6 to 1.2 V, depending on the layer, so only the mean of many is a prediction. A state's shares are as the DFT code divides it among the atoms, and another division would give other shares.", "zero_of_the_shifts": "The blank only adds HfO₂ to HfO₂, which should shift nothing, yet its vacuum step lies 0.26 ± 0.05 V from that of the stack with no layer, for an unknown cause. So the zero of these shifts is unsure by about that much, and those from the blank were mostly more negative than the measured ones.", "threshold_shift_of_all_cells_V": {"mean": -0.64, "standard_error": 0.074, "cells": 128, "mean_from_the_stack_with_no_layer": -0.375}, "r2SCAN": {"vacuum_step_hafnia_less_silica_eV": -2.522, "slab_gap_eV": 3.129, "highest_filled_state_shares": {"O": 0.94, "Si": 0.04, "Hf": 0.0, "Sr": 0.02, "Ge": 0.0}, "lowest_empty_state_shares": {"O": 0.58, "Si": 0.02, "Hf": 0.09, "Sr": 0.05, "Ge": 0.27}, "threshold_shift_V": 0.951, "largest_force_left_eV_per_angstrom": 0.063, "dopants": {"Ge": {"effective_coordination_number": 4.16, "oxygen_bond_angstrom": 1.778, "share_of_its_oxygens_on_Si": 0.29, "share_of_its_oxygens_on_Hf": 0.5}, "Sr": {"effective_coordination_number": 4.13, "oxygen_bond_angstrom": 2.494, "share_of_its_oxygens_on_Si": 0.5, "share_of_its_oxygens_on_Hf": 0.39}}, "Si_O_Si_bridges": 45, "oxygens_on_one_Si": 7, "O_O_bonds": 0}, "structure_from_the_learned_potentials": {"cell_angstrom": [10.5, 10.5, 29.0], "elements": "O Si Si O O Si Si O O Si O O O O O O Si Si O O O O O Si O O O O O Si O O Si Si Si O O O O O Si O Si O O Si O Si O O O O O O Si Si Si O Si O Si O O O O O Si Si Si O O O O O O O Hf O O Hf Hf O Hf O Hf O O Hf O O O Hf O O Hf O Hf O O Hf O O O O Hf O O O Hf Hf O O O Hf O Hf O Hf O O O Hf O Hf O Hf O O O Hf O O Hf O O Hf O Hf O O O Hf O O Sr O O Sr O O Ge O O O O Sr O O Ge O Ge O Ge Sr", "tags": "01110110100100100000110011110000010110001101001101000110001101001101100012212112121121211212222111121122221221122221211121122112121112212211212211111111111111111111", "positions_angstrom": [[3.617, 1.126, 7.339], [1.597, 1.241, 10.694], [7.938, 0.708, 12.171], [8.496, 0.905, 10.62], [2.63, 7.328, 5.513], [6.776, 5.7, 11.614], [2.94, 2.451, 12.941], [6.095, 4.151, 5.75], [7.428, 6.89, 12.636], [1.507, 3.139, 6.135], [9.418, 0.23, 5.966], [1.689, 8.072, 9.908], [2.141, 4.634, 5.896], [0.182, 6.115, 5.958], [6.101, 2.906, 10.116], [10.441, 2.784, 5.803], [6.279, 2.517, 5.94], [1.749, 6.162, 6.289], [7.219, 9.412, 6.818], [8.988, 1.961, 7.889], [4.25, 2.866, 12.021], [8.584, 1.31, 13.591], [2.459, 2.173, 5.239], [8.832, 9.543, 6.919], [6.453, 4.255, 12.354], [3.001, 8.357, 14.987], [8.927, 7.869, 10.697], [1.777, 10.293, 11.374], [9.32, 8.074, 6.523], [2.61, 7.685, 8.608], [4.846, 8.746, 6.279], [6.202, 2.205, 7.539], [6.778, 5.261, 6.74], [7.681, 8.255, 11.647], [9.443, 6.507, 6.894], [0.302, 1.303, 9.75], [6.492, 1.463, 12.188], [1.699, 2.822, 7.73], [9.465, 6.393, 8.526], [7.808, 2.2, 5.488], [2.403, 8.83, 11.156], [5.381, 6.254, 10.942], [3.26, 8.761, 6.056], [0.049, 5.699, 10.885], [5.09, 1.649, 5.223], [9.194, 1.832, 6.265], [2.887, 1.538, 9.771], [1.692, 7.707, 14.068], [9.324, 9.931, 8.418], [7.921, 5.494, 10.502], [3.969, 6.852, 8.922], [2.619, 8.9, 7.534], [6.53, 4.688, 8.24], [1.767, 6.068, 14.09], [5.826, 2.861, 11.697], [3.077, 2.262, 8.366], [6.088, 8.315, 7.186], [6.265, 6.781, 6.695], [9.311, 6.332, 10.15], [1.678, 2.391, 11.851], [3.602, 1.123, 5.708], [2.701, 3.89, 13.696], [8.343, 5.433, 6.395], [1.749, 6.509, 7.896], [6.259, 8.568, 11.08], [8.036, 9.592, 12.554], [5.746, 3.326, 8.617], [9.343, 0.903, 9.164], [5.12, 7.734, 10.085], [5.972, 8.356, 8.818], [3.092, 10.142, 5.206], [4.138, 3.494, 8.466], [7.917, 10.215, 16.024], [0.255, 7.926, 21.771], [0.304, 9.677, 23.726], [9.14, 0.983, 18.143], [1.67, 9.676, 22.251], [6.659, 7.922, 18.057], [2.777, 3.228, 16.215], [6.918, 2.669, 22.269], [10.454, 7.925, 19.611], [5.507, 0.924, 21.781], [7.929, 2.604, 18.518], [3.916, 8.003, 17.652], [9.51, 4.42, 23.361], [6.078, 1.773, 15.127], [8.362, 9.673, 23.791], [0.058, 4.38, 19.703], [1.433, 4.432, 18.241], [8.03, 4.419, 21.982], [4.135, 2.614, 19.73], [6.918, 6.17, 22.269], [3.105, 9.674, 23.785], [8.364, 6.173, 23.791], [1.669, 2.675, 22.248], [9.34, 2.698, 19.982], [5.371, 7.93, 19.625], [3.996, 4.476, 18.131], [9.355, 6.151, 19.681], [6.922, 9.671, 22.265], [1.388, 9.712, 20.128], [4.111, 9.591, 19.809], [5.548, 2.669, 23.741], [5.503, 4.418, 21.783], [1.668, 6.176, 22.251], [2.784, 7.926, 21.967], [9.128, 7.993, 17.91], [8.033, 7.921, 21.977], [9.508, 7.922, 23.361], [5.311, 4.428, 19.653], [6.669, 6.191, 20.037], [5.504, 7.914, 21.782], [8.363, 2.669, 23.794], [9.51, 0.922, 23.36], [5.549, 6.167, 23.742], [2.586, 9.695, 18.507], [0.253, 4.424, 21.769], [5.236, 0.899, 19.603], [3.876, 0.793, 17.881], [9.376, 9.661, 19.805], [0.306, 2.675, 23.726], [2.687, 2.694, 18.225], [6.628, 2.683, 20.121], [4.251, 4.423, 23.363], [5.548, 9.671, 23.732], [2.618, 6.098, 18.506], [0.258, 4.167, 15.339], [2.787, 0.923, 21.965], [1.399, 2.661, 20.052], [4.252, 7.922, 23.363], [4.138, 6.299, 19.828], [6.714, 4.389, 18.124], [0.025, 0.95, 19.658], [2.783, 4.428, 21.967], [0.304, 6.173, 23.727], [7.972, 9.757, 18.265], [0.258, 0.929, 21.769], [4.253, 0.922, 23.361], [5.323, 6.484, 15.507], [1.35, 6.146, 20.138], [8.035, 0.921, 21.974], [7.911, 6.278, 18.254], [3.106, 2.674, 23.778], [3.106, 6.176, 23.782], [8.592, 8.024, 14.896], [6.622, 0.993, 18.157], [0.313, 8.31, 14.486], [2.153, 5.425, 11.556], [2.157, 7.952, 12.5], [6.671, 9.664, 20.022], [1.999, 4.57, 15.213], [8.335, 5.754, 16.162], [1.413, 0.882, 18.144], [3.943, 8.75, 10.734], [3.098, 1.163, 13.799], [4.315, 0.244, 15.407], [8.284, 2.79, 16.138], [9.309, 4.218, 17.987], [7.73, 1.277, 15.177], [1.468, 7.932, 18.262], [9.293, 4.287, 16.208], [2.653, 5.945, 16.393], [3.892, 7.214, 16.01], [5.422, 4.086, 15.906]]}, "structure_after_r2SCAN": {"cell_angstrom": [10.5, 10.5, 29.0], "elements": "O Si Si O O Si Si O O Si O O O O O O Si Si O O O O O Si O O O O O Si O O Si Si Si O O O O O Si O Si O O Si O Si O O O O O O Si Si Si O Si O Si O O O O O Si Si Si O O O O O O O Hf O O Hf Hf O Hf O Hf O O Hf O O O Hf O O Hf O Hf O O Hf O O O O Hf O O O Hf Hf O O O Hf O Hf O Hf O O O Hf O Hf O Hf O O O Hf O O Hf O O Hf O Hf O O O Hf O O Sr O O Sr O O Ge O O O O Sr O O Ge O Ge O Ge Sr", "tags": "01110110100100100000110011110000010110001101001101000110001101001101100012212112121121211212222111121122221221122221211121122112121112212211212211111111111111111111", "positions_angstrom": [[3.617, 1.126, 7.339], [1.597, 1.256, 10.67], [8.006, 0.673, 12.076], [8.503, 0.872, 10.544], [2.63, 7.328, 5.513], [6.785, 5.663, 11.583], [3.014, 2.468, 12.825], [6.095, 4.151, 5.75], [7.431, 6.86, 12.593], [1.507, 3.139, 6.135], [9.418, 0.23, 5.966], [1.671, 8.086, 9.882], [2.141, 4.634, 5.896], [0.182, 6.115, 5.958], [6.198, 2.9, 10.084], [10.441, 2.784, 5.803], [6.279, 2.517, 5.94], [1.749, 6.162, 6.289], [7.219, 9.412, 6.818], [8.988, 1.961, 7.889], [4.314, 2.758, 11.873], [8.762, 1.315, 13.404], [2.459, 2.173, 5.239], [8.832, 9.543, 6.919], [6.45, 4.224, 12.353], [3.201, 8.356, 14.793], [8.902, 7.838, 10.666], [1.77, 10.311, 11.358], [9.32, 8.074, 6.523], [2.61, 7.685, 8.608], [4.846, 8.746, 6.279], [6.202, 2.205, 7.539], [6.778, 5.261, 6.74], [7.665, 8.229, 11.613], [9.443, 6.507, 6.894], [0.308, 1.32, 9.73], [6.554, 1.418, 12.154], [1.699, 2.822, 7.73], [9.465, 6.393, 8.526], [7.808, 2.2, 5.488], [2.398, 8.861, 11.105], [5.4, 6.231, 10.906], [3.26, 8.761, 6.056], [0.063, 5.703, 10.881], [5.09, 1.649, 5.223], [9.194, 1.832, 6.265], [2.897, 1.522, 9.76], [1.808, 7.728, 13.995], [9.324, 9.931, 8.418], [7.95, 5.431, 10.504], [3.969, 6.852, 8.922], [2.619, 8.9, 7.534], [6.53, 4.688, 8.24], [1.826, 6.093, 13.967], [5.891, 2.813, 11.646], [3.077, 2.262, 8.366], [6.088, 8.315, 7.186], [6.265, 6.781, 6.695], [9.32, 6.303, 10.136], [1.701, 2.42, 11.811], [3.602, 1.123, 5.708], [2.918, 3.968, 13.491], [8.343, 5.433, 6.395], [1.749, 6.509, 7.896], [6.229, 8.557, 11.097], [8.055, 9.565, 12.51], [5.746, 3.326, 8.617], [9.364, 0.907, 9.124], [5.116, 7.728, 10.066], [5.972, 8.356, 8.818], [3.092, 10.142, 5.206], [4.138, 3.494, 8.466], [8.072, 10.217, 15.782], [0.48, 7.934, 21.432], [0.529, 9.685, 23.386], [9.381, 0.986, 17.825], [1.895, 9.683, 21.912], [6.906, 7.921, 17.731], [2.988, 3.252, 15.956], [7.144, 2.677, 21.93], [10.699, 7.93, 19.259], [5.732, 0.932, 21.442], [8.17, 2.612, 18.204], [4.198, 7.984, 17.393], [9.735, 4.428, 23.022], [6.272, 1.817, 14.929], [8.587, 9.681, 23.452], [0.295, 4.392, 19.365], [1.671, 4.451, 17.916], [8.255, 4.426, 21.643], [4.375, 2.604, 19.406], [7.143, 6.178, 21.93], [3.33, 9.682, 23.446], [8.589, 6.181, 23.452], [1.894, 2.682, 21.909], [9.583, 2.708, 19.658], [5.599, 7.937, 19.28], [4.236, 4.474, 17.843], [9.596, 6.159, 19.364], [7.147, 9.679, 21.925], [1.625, 9.71, 19.787], [4.336, 9.596, 19.484], [5.773, 2.677, 23.402], [5.728, 4.426, 21.444], [1.893, 6.184, 21.911], [3.01, 7.934, 21.628], [9.37, 7.99, 17.587], [8.258, 7.929, 21.638], [9.734, 7.93, 23.022], [5.565, 4.426, 19.321], [6.91, 6.195, 19.703], [5.729, 7.922, 21.443], [8.588, 2.676, 23.455], [9.736, 0.93, 23.02], [5.774, 6.175, 23.402], [2.825, 9.696, 18.166], [0.478, 4.432, 21.43], [5.462, 0.896, 19.266], [4.13, 0.783, 17.548], [9.621, 9.663, 19.481], [0.531, 2.683, 23.387], [2.922, 2.679, 17.909], [6.865, 2.7, 19.798], [4.477, 4.431, 23.024], [5.773, 9.679, 23.393], [2.88, 6.096, 18.209], [0.473, 4.058, 15.079], [3.012, 0.931, 21.626], [1.638, 2.675, 19.723], [4.477, 7.93, 23.024], [4.382, 6.302, 19.537], [6.948, 4.393, 17.787], [0.263, 0.954, 19.318], [3.008, 4.435, 21.628], [0.53, 6.181, 23.388], [8.206, 9.761, 17.959], [0.483, 0.937, 21.43], [4.478, 0.93, 23.022], [5.627, 6.57, 15.192], [1.584, 6.16, 19.811], [8.26, 0.929, 21.635], [8.154, 6.27, 17.942], [3.331, 2.682, 23.438], [3.331, 6.184, 23.443], [8.758, 8.019, 14.713], [6.869, 1.002, 17.858], [0.501, 8.382, 14.532], [2.217, 5.467, 11.396], [2.169, 7.952, 12.415], [6.899, 9.662, 19.698], [2.183, 4.59, 14.997], [8.556, 5.743, 15.845], [1.658, 0.888, 17.83], [3.937, 8.764, 10.685], [3.149, 1.213, 13.733], [4.58, 0.187, 15.06], [8.522, 2.769, 15.894], [9.536, 4.248, 17.68], [7.914, 1.292, 14.971], [1.726, 7.924, 17.924], [9.501, 4.276, 15.899], [3.008, 5.916, 16.109], [4.182, 7.232, 15.733], [5.577, 4.121, 15.529]]}, "run_times": ["melt and quench of 2 cells with the learned potential PET-MAD, 64 runs (164 atoms): 3,518 to 6,139 s each on 4 vCPUs (AMD EPYC).", "r²SCAN relaxation, 128 runs (164 atoms): 112 to 991 s each on 16 vCPUs (AMD EPYC, Intel Xeon).", "HSE06 single point, 4 runs (164 atoms): 433 to 729 s each on 16 vCPUs (AMD EPYC, Intel Xeon)."]}